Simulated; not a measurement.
{"formula": "FeGaGe", "space_group": "Fddd", "property": "magnetic moments under pressure", "method": {"name": "r²SCAN, from cells of slightly less and more volume with the shape and atoms relaxed, at 0 K", "program": "dft", "known_error": "In our tests of r²SCAN on three strongly magnetic metals, the net moment's fall with pressure was within 12% of the measured one in two of them, but three times too small in YFe₂, and in 29 crystals whose d ln m/d ln V was 1 or more, another meta-GGA found no magnetic order in half, and typically differed by a factor of two in the rest."}, "notes": ["The remaining notes are on the crystal's structure and ground state.", "r²SCAN puts the magnetic metals Cr, Fe and Co too low in energy beside many of their compounds, so one that has been made can seem unstable, most of all where that element is among its competing phases.", "r²SCAN can give a metal moments that are too large, or that the real one lacks, and can choose the wrong order."], "structure": {"origin_choice": 2, "cell": {"a": 5.052, "b": 8.643, "c": 16.025}, "sites": [["Fe", "16g", 0.125, 0.125, 0.2527], ["Ga", "16g", 0.125, 0.125, 0.5361], ["Ge", "16f", 0.125, 0.2899, 0.125]], "relaxed_in": "r²SCAN", "starting_structure": "a calculated one from the Materials Project"}, "values": {"log_moment_slope_with_log_volume": 2.29, "hydrostatic_bulk_modulus_GPa": 86.8}, "ground_state": {"method": "r²SCAN", "program": "dft", "energy_above_hull_meV_per_atom": 107, "magnetic_order": "ferromagnetic"}, "notes_on_the_results": {"notes": ["With 2% less and more volume (steps of 0.02 in ln V), and the shape and atoms relaxed, in the same magnetic order, the pressure changes by +1.86 and −1.61 GPa, which is a bulk modulus of 86.8 GPa. Each 1% of volume changes a by 0.30%, b by 0.34% and c by 0.36%.", "The integral of the spin density's size, which is 0.83 μB per atom, changes by −4.69% when squeezed and by +4.46% when stretched, so d ln m/d ln V is 2.29. The net moment changes by −0.090 and +0.088 μB per formula unit."]}, "run_times": {"this_property": ["r²SCAN relaxation in a fixed cell, 8 runs (12 atoms, 480 k-points, spin-polarised): from 22 s (1 step) to 46 s (4 steps) on 16 vCPUs (AMD EPYC), summing to 4.6 min."]}}